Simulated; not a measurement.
{"formula": "CaPd8", "space_group": "I4/mmm", "property": "plasma frequency and Fermi velocity", "method": {"name": "r²SCAN", "program": "The DFT code and BoltzTraP2 26.3.1", "known_error": "In our tests on 28 metals, its plasma frequencies missed the measured ones by 13% in the median and were mostly too high, most of all in the magnets Fe and FeSn, at 1.7 and 2.6 times the measured."}, "notes": ["BoltzTraP2 interpolated the bands from 2418 irreducible k-points. The sums over the Fermi surface are at 300 K, without spin–orbit coupling. The plasma frequency is Drude's, unscreened. All electrons are taken to have one mean free path λ, which isn't calculated. Correlations that make electrons heavier are left out."], "values": {"plasma_frequency_eV": 4.54, "rms_fermi_velocity_1e5_m_per_s": 3.15, "resistivity_times_mean_free_path_1e-16_ohm_m2": 9.34, "lowest_plasma_frequency_eV": 4.44, "highest_plasma_frequency_eV": 4.72, "resistivity_times_mean_free_path_along_best_axis_1e-16_ohm_m2": 8.75, "resistivity_times_mean_free_path_along_worst_axis_1e-16_ohm_m2": 9.67}, "structure": {"cell": {"a": 8.467, "c": 3.969}, "sites": [["Ca", "2a", 0, 0, 0], ["Pd", "8h", 0.3286, 0.3286, 0], ["Pd", "8i", 0.3368, 0, 0]], "relaxed_in": "r²SCAN", "starting_structure": "a calculated one from the Alexandria database"}, "ground_state": {"method": "r²SCAN", "program": "dft", "energy_above_hull_meV_per_atom": 36, "magnetic_order": "none"}, "notes_on_the_results": {"notes": ["The plasma frequency is 4.44 eV in the ab plane and 4.72 along c, with a root mean square of 4.54. On their own k-mesh, these sums have 1.25 states per eV and atom at the Fermi level.", "The resistivity times λ is 9.67 × 10⁻¹⁶ Ω m² in the ab plane and 8.75 along c, with a harmonic mean of 9.34."]}, "run_times": {"this_property": ["r²SCAN single point with band energies (9 atoms, 320 k-points, bands at 78 k-points): 20 s on 4 vCPUs (AMD EPYC).", "r²SCAN single point with band energies, 15 runs (9 atoms, 320 k-points): from 7 s (bands at 403 k-points) to 19 s (bands at 320 k-points) on 16 vCPUs (AMD EPYC), summing to 3.1 min.", "BoltzTraP2, band interpolation and Boltzmann transport, 5 runs (9 atoms, 9 bands): from 11 s (78 irreducible k-points) to 49 s (2,418 irreducible k-points) on 4 vCPUs (Intel Xeon), summing to 1.7 min.", "Together these used 58 vCPU-minutes."]}}